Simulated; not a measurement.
{"formula": "K3Ba2PuO6", "space_group": "C2/m", "property": "orbital make-up of the electronic states", "method": {"name": "r²SCAN+U (U = 1 eV on Pu), with Löwdin's projections of the states", "program": "dft", "known_error": "We haven't tested it with a U on an f shell, and without a U another choice of orbitals often changes a share by 10 to 60% of itself, and typically moves a centre by 0.1 eV, or by 0.3 for an early metal's d and 0.7 for a metal's p."}, "notes": ["The DFT code projects the states on free atoms' orbitals, made orthogonal by Löwdin's method, and our own script averages over energy, so counts and shares are approximate.", "A shell's centre is the mean energy of the middle 80% of its filled states, over all its element's atoms, and its marks are the means around their 10% and 90% points. Its count includes its share of the bonds, so a formally empty shell has one too.", "What a shell has below the lowest energy that is counted, as in the 2s bands of N, O and F, is left out, so its count can be short.", "Energies are from the valence-band top, and states are counted down to −12 eV, or −17 for K 3p and Ba 5p. A shell may have gaps between its marks, so its centre is a mean and needn't be a level. Weight in a distant band can pull a mark far out, and the centre too.", "The U lowers the filled states of the shell that it acts on and raises the empty ones, so these figures depend on its size.", "In reality the 5f states of Pu are much changed by spin–orbit coupling and by correlation, which are left out, so their figures are only a rough guide.", "The shares of the highest filled and the lowest empty state are means over any states that are degenerate with them. Those within 0.3 eV can differ, since a flatter band nearby can outweigh that state.", "The rest of the states lies in shells that aren't named, such as most elements' outer s, or in no orbital, as between the atoms. Most metals' empty p shells aren't projected on, so their neighbours' counts and shares take in part of that weight.", "The empty d shell of Ba is projected on for the shares, and not for the counts.", "The d shells of Ba and Pu are wide enough to take in part of the neighbours' states, so their weight in the filled states can be too high.", "These states are calculated without spin–orbit coupling, which would split Ba 5p.", "The remaining notes are on the crystal's structure and ground state.", "r²SCAN+U can choose the wrong magnetic order, or give one to a crystal that really has none."], "caution": "The crystal's structure or ground state is in some doubt; see the notes after the results.", "structure": {"cell": {"a": 6.556, "b": 11.393, "c": 6.549, "beta": 109.71}, "sites": [["K", "2a", 0, 0, 0], ["K", "4g", 0, 0.3419, 0], ["Ba", "4h", 0, 0.1673, 0.5], ["Pu", "2d", 0, 0.5, 0.5], ["O", "4i", 0.2878, 0, 0.6929], ["O", "8j", 0.2035, 0.3623, 0.6983]], "relaxed_in": "r²SCAN+U (U = 1 eV on Pu)", "starting_structure": "a calculated one from the Alexandria database"}, "values": {"filled_shells": {"K 3p": {"electrons_per_atom": 5.9, "centre_eV": -13.24, "lower_mark_eV": -13.4, "upper_mark_eV": -13.1}, "Ba 5p": {"electrons_per_atom": 5.9, "centre_eV": -11.22, "lower_mark_eV": -11.5, "upper_mark_eV": -10.1}, "Pu 6d": {"electrons_per_atom": 1.6, "centre_eV": -2.57, "lower_mark_eV": -3.9, "upper_mark_eV": -2.0}, "Pu 5f": {"electrons_per_atom": 4.6, "centre_eV": -1.55, "lower_mark_eV": -2.5, "upper_mark_eV": -0.2}, "O 2p": {"electrons_per_atom": 5.1, "centre_eV": -1.76, "lower_mark_eV": -2.8, "upper_mark_eV": -0.8}}, "shares_within_0.3_eV_of_the_valence_band_top_percent": {"O 2p": 54, "Pu 5f": 40, "Ba 5d": 2, "the rest": 4}, "shares_within_0.3_eV_of_the_conduction_band_bottom_percent": {"Pu 5f": 87, "O 2p": 6, "Ba 5d": 3, "the rest": 4}, "shares_of_the_highest_filled_state_percent": {"O 2p": 58, "Pu 5f": 36, "Ba 5d": 2, "the rest": 4}, "shares_of_the_lowest_empty_state_percent": {"Pu 5f": 96, "Ba 5d": 2, "O 2p": 1, "the rest": 1}, "other_spins_edge_below_the_valence_band_top_eV": 0.72, "other_spins_edge_above_the_conduction_band_bottom_eV": 0.4, "top_and_bottom_have_opposite_spins": false}, "ground_state": {"method": "r²SCAN+U", "program": "dft", "energy_above_hull_meV_per_atom": 0, "magnetic_order": "ferromagnetic", "kind_of_order_is_decided_in_this_method": false}, "notes_on_the_results": {"notes": ["The highest energy at which K 3p holds most of the states is −12.99 eV, and the next band begins 1.45 eV above that. The highest energy at which Ba 5p holds most of the states is −10.84 eV, and the next band begins 7.80 eV above that.", "The remaining notes are on the crystal's structure and ground state.", "The ground state's moments on plutonium are the spins alone, without the orbital moments that spin–orbit coupling brings. The real moments on plutonium, and their order, may be quite different, or they may vanish.", "The magnetic order is undecided, since the lowest states are too close to rank with confidence.", "The electrons with a U may settle in several states, and this is the lowest that a search found in this cell."]}, "run_times": {"this_property": ["r²SCAN+U single point with density of states, 2 runs (12 atoms, 100 k-points, 900-point k-mesh for the density of states, spin-polarised): 41 to 46 s each on 16 vCPUs (AMD EPYC).", "Of these, the runs added for the analysis of the shells (methods run: r²SCAN+U) used 12 vCPU-minutes.", "Of these, the runs added for the analysis of the band edges (methods run: r²SCAN+U) used 11 vCPU-minutes.", "A calculation may also rest on runs that weren't added for it."]}}